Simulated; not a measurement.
{"formula": "RbMnF3", "space_group": "Pm-3m", "property": "the electronic and static permittivities, Born charges and optical vibrations at Γ", "method": {"name": "the dielectric response, starting from the crystal as relaxed in r²SCAN0", "program": "our DFT code", "run_in": "r²SCAN, with HSE06's ε∞", "as_run": ["A magnet's response isn't set up here in r²SCAN0, so the crystal was relaxed again in r²SCAN. Its cell is then 0.8% larger, and its gap on the k-mesh is 3.73 eV."], "in_general": "Perturbation theory gives the electronic permittivity and, except in most magnets, the Born charges. Where it can't take the ground state's functional, another stands in. Harmonic vibrations give the ions' part. Against measurements, r²SCAN's electronic permittivity was typically 5% off (HSE06's 2%), at worst 31% high or 66% low, and the top frequency 3%. Across 120 crystals, r²SCAN's static permittivity was typically 4% off below 20, and 21% above. Our DFT code gives the electrons' response and force constants. A repeat uses VASP. Our own scripts take slopes where runs give only forces or Berry phases, impose symmetry and sum rules, find the modes, and apply Gonze and Lee's formulas.", "caveats": ["Our DFT code calculated the vibrations at Γ and the Born charges in r²SCAN, from the forces and the Berry phases with atoms moved, for the relaxed crystal, in its magnetic order. Perturbation theory here doesn't take that functional with spin, so the electronic permittivity is HSE06's, on the same structure. In our tests HSE06's electronic permittivity was 5% below the measured one in MnO, and 7 to 25% below PBEsol+U's in four oxides."]}, "notes": ["A magnet's response isn't set up here in r²SCAN0, so the crystal was relaxed again in r²SCAN. Its cell is then 0.8% larger, and its gap on the k-mesh is 3.73 eV.", "Our DFT code calculated the vibrations at Γ and the Born charges in r²SCAN, from the forces and the Berry phases with atoms moved, for the relaxed crystal, in its magnetic order. Perturbation theory here doesn't take that functional with spin, so the electronic permittivity is HSE06's, on the same structure. In our tests HSE06's electronic permittivity was 5% below the measured one in MnO, and 7 to 25% below PBEsol+U's in four oxides."], "values": {"electronic_permittivity": "2.27 (in HSE06, on the structure from r²SCAN)", "static_permittivity": 7.8, "refractive_index": "1.507 (in HSE06, on the structure from r²SCAN)", "birefringence": "0 (in HSE06, on the structure from r²SCAN)", "lowest_optical_vibration_at_Γ_in_cm⁻¹": "110 (in r²SCAN)", "highest_vibration_at_Γ_without_the_longitudinal_shift_in_cm⁻¹": "378 (in r²SCAN)", "highest_vibration_at_Γ_with_the_longitudinal_shift_in_cm⁻¹": 469}, "structure": {"cell": {"a": 4.213}, "sites": [["Rb", "1a", 0, 0, 0], ["Mn", "1b", 0.5, 0.5, 0.5], ["F", "3c", 0, 0.5, 0.5]], "relaxed_in": "r²SCAN0", "starting_structure": "a calculated one from the Materials Project"}, "notes_on_the_results": {"notes": ["Electronic permittivity ε∞, with the ions held: 2.27. Well below the gap and above the vibrations, the mean gives a refractive index of 1.507.", "Born charges in e, as means over directions: Rb +1.25, Mn +2.40, F −1.22 (principal values −1.79, −0.93 and −0.93).", "Static permittivity, with the ions free and the cell held: 7.83. Of the 5.56 that the ions add to the mean, 3.03 comes from the vibration at 188 cm⁻¹ (kinetic energy 64% F and 36% Mn), 1.67 from that at 110 cm⁻¹ (57% Rb, 22% Mn and 21% F) and 0.87 from that at 378 cm⁻¹ (86% F and 14% Mn). The polar vibrations' mean frequency, weighted by what each adds and taken over inverse squares, is 155 cm⁻¹.", "Optical vibrations at Γ, without the longitudinal shift, in cm⁻¹: 110* (×3), 149 (×3), 188* (×3), 378* (×3). Those marked * are infrared-active. The lowest one's kinetic energy is 57% Rb, 22% Mn and 21% F, and the highest one's 86% F and 14% Mn. With the field that a long polar wave brings, the highest frequency in any direction is 469 cm⁻¹, and that vibration's kinetic energy is 74% F and 25% Mn.", "For comparison, the crystal was relaxed again and calculated wholly in PBEsol, with a U of 3.9 eV on Mn. Its volume there is 1.1% larger. That gives a mean electronic permittivity of 2.45 and a static one of 9.28, with the lowest vibration at 96 cm⁻¹."]}, "run_times": {"this_calculation": ["Our DFT code, r²SCAN single point, 2 runs (10 atoms, spin-polarised): 10 s (4×4×4 k-mesh) and 16 s (7×7×7 k-mesh) on 4 vCPUs.", "Our DFT code, r²SCAN relaxation (10 atoms, 4×4×4 k-mesh, spin-polarised, 4 steps): 32 s on 4 vCPUs (Intel Xeon).", "Our DFT code, r²SCAN single point with band energies, 2 runs (10 atoms, 7×7×7 k-mesh, spin-polarised): 19 s (bands at 12 k-points) and 24 s (bands at 33 k-points) on 4 vCPUs (Intel Xeon).", "Our DFT code, r²SCAN finite-difference Γ-point phonons with their ground state (10 atoms, 4×4×4 k-mesh, spin-polarised): 46 s on 16 vCPUs (AMD EPYC).", "Our DFT code, r²SCAN single point with Berry-phase polarisation, 5 runs (10 atoms, 4×4×4 k-mesh, spin-polarised): 12 to 34 s each on 4 vCPUs (Intel Xeon), summing to 1.9 min.", "Our DFT code, HSE06 single point (10 atoms, 16 k-points, spin-polarised): 8 s on 16 vCPUs (AMD EPYC).", "Our DFT code, HSE06 DFPT permittivity and Born charges with their ground state (10 atoms, 16 k-points, spin-polarised): 27 s on 16 vCPUs (AMD EPYC).", "Our DFT code, PBEsol+U single point, 2 runs (10 atoms, spin-polarised): 7 s (4×4×4 k-mesh) and 19 s (7×7×7 k-mesh) on 4 vCPUs (Intel Xeon).", "Our DFT code, PBEsol+U relaxation (10 atoms, 4×4×4 k-mesh, spin-polarised, 4 steps): 17 s on 4 vCPUs (Intel Xeon).", "Our DFT code, PBEsol+U single point with band energies, 2 runs (10 atoms, 7×7×7 k-mesh, spin-polarised): 16 s (bands at 12 k-points) and 20 s (bands at 33 k-points) on 4 vCPUs (Intel Xeon).", "Our DFT code, PBEsol+U DFPT Γ-point phonons, permittivity and Born charges with their ground state (10 atoms, 4×4×4 k-mesh, spin-polarised): 3.0 min on 4 vCPUs (Intel Xeon).", "Together these used 53 vCPU-minutes."]}}